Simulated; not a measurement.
{"formula": "TiW", "space_group": "P2_1/m", "property": "orbital make-up of the electronic states", "method": {"name": "r²SCAN, with Löwdin's projections of the states", "program": "our DFT code", "known_error": "In our tests on 61 crystals, our DFT code and VASP agreed within 0.05 eV on a centre and 1 point on a share nine times in ten, but another choice of orbitals often changes a share by 10 to 60% of itself, and typically moves a centre by 0.1 eV, or by 0.3 for an early metal's d and 0.7 for a metal's p."}, "notes": ["Our DFT code projects the states on free atoms' orbitals, made orthogonal by Löwdin's method, and our own script averages over energy, so counts and shares are approximate.", "A shell's centre is the mean energy of the middle 80% of its filled states, over all its element's atoms, and its marks are the means around their 10% and 90% points. Its count includes its share of the bonds, so a formally empty shell has one too.", "Energies are from the Fermi level, and states are counted down to −17 eV. A shell may have gaps between its marks, so its centre is a mean and needn't be a level. Weight in a distant band can pull a mark far out, and the centre too.", "Densities of states are of both spins, and are converged to about 5%, except beside narrow peaks and in dips. Those at the Fermi level are averaged over about 0.1 eV, so beside a steep edge they take in its tail.", "The rest of the states lies in shells that aren't named, such as most elements' outer s, or in no orbital, as between the atoms. Most metals' empty p shells aren't projected on, so their neighbours' counts and shares take in part of that weight.", "These states are calculated without spin–orbit coupling, which would split W 5d.", "The remaining notes are on the crystal's structure and ground state.", "r²SCAN can give a metal moments that are too large, or that the real one lacks, and can choose the wrong order."], "structure": {"cell": {"a": 6.355, "b": 4.496, "c": 6.967, "beta": 103.06}, "sites": [["Ti", "2e", 0.0347, 0.25, 0.1675], ["Ti", "2e", 0.5488, 0.25, 0.1689], ["Ti", "2e", 0.7066, 0.25, 0.8269], ["W", "2e", 0.2067, 0.25, 0.8255], ["W", "2e", 0.373, 0.25, 0.5013], ["W", "2e", 0.8783, 0.25, 0.5069]], "relaxed_in": "r²SCAN", "starting_structure": "a calculated one from the Open Quantum Materials Database"}, "values": {"filled_shells": {"Ti 3d": {"electrons_per_atom": 2.9, "centre_eV": -1.38, "lower_mark_eV": -3.4, "upper_mark_eV": -0.2}, "W 5d": {"electrons_per_atom": 5.1, "centre_eV": -2.16, "lower_mark_eV": -4.0, "upper_mark_eV": -0.6}}, "states_at_the_fermi_level_per_eV_per_atom": 1.06, "mean_states_per_eV_per_atom_in_ranges_from_the_fermi_level": {"−1.5 to 0 eV": 1.31, "−0.3 to 0 eV": 1.21, "0 to 0.3 eV": 1.06, "0 to 1.5 eV": 0.68}, "shares_at_the_fermi_level_percent": {"Ti 3d": 56, "W 5d": 28, "the rest": 16}, "states_at_the_fermi_level_per_eV_per_atom_of_its_element": {"Ti 3d": 1.18, "W 5d": 0.6}}, "ground_state": {"method": "r²SCAN", "program": "our DFT code", "energy_above_hull_meV_per_atom": 68, "magnetic_order": "antiferromagnetic"}, "notes_on_the_results": {"notes": ["Within 1.5 eV of the Fermi level the density of states, per eV and atom and averaged over about 0.1 eV, is highest (1.42) at −1.45 eV. Within 1.5 eV of the Fermi level it is lowest (0.38) at +1.05 eV.", "The remaining notes are on the crystal's structure and ground state.", "Another structure of this formula, one from OQMD in space group Cmmm, lies 22 meV per atom below the crystal."]}, "run_times": {"this_property": ["Our DFT code, r²SCAN single point with density of states (24 atoms, 144 k-points, 825-point k-mesh for the density of states, spin-polarised): 19 min on 16 vCPUs (AMD EPYC)."]}}